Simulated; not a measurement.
{"formula": "Zr4Ti2C3S3", "space_group": "C2/c", "property": "plasma frequency and Fermi velocity", "method": {"name": "r²SCAN", "program": "The DFT code and BoltzTraP2 26.3.1", "known_error": "In our tests on 28 metals, its plasma frequencies missed the measured ones by 13% in the median and were mostly too high, most of all in the magnets Fe and FeSn, at 1.7 and 2.6 times the measured."}, "notes": ["BoltzTraP2 interpolated the bands from 1145 irreducible k-points. The sums over the Fermi surface are at 300 K, without spin–orbit coupling. The plasma frequency is Drude's, unscreened. All electrons are taken to have one mean free path λ, which isn't calculated. Correlations that make electrons heavier are left out."], "structure": {"cell": {"a": 10.081, "b": 5.818, "c": 12.377, "beta": 105.71}, "sites": [["Zr", "8f", 0.1174, 0.0828, 0.1023], ["Zr", "8f", 0.2157, 0.083, 0.3977], ["Ti", "8f", 0.0519, 0.4169, 0.9064], ["C", "4c", 0.25, 0.25, 0], ["C", "8f", 0.0803, 0.2591, 0.5], ["S", "4e", 0, 0.9, 0.25], ["S", "8f", 0.1584, 0.4245, 0.2495]], "relaxed_in": "r²SCAN", "starting_structure": "a calculated one from the Open Quantum Materials Database"}, "values": {"plasma_frequency_eV": 2.67, "rms_fermi_velocity_1e5_m_per_s": 4.37, "resistivity_times_mean_free_path_1e-16_ohm_m2": 32.6, "lowest_plasma_frequency_eV": 1.74, "highest_plasma_frequency_eV": 3.03, "resistivity_times_mean_free_path_along_best_axis_1e-16_ohm_m2": 25.8, "resistivity_times_mean_free_path_along_worst_axis_1e-16_ohm_m2": 68.0}, "ground_state": {"method": "r²SCAN", "program": "dft", "energy_above_hull_meV_per_atom": 36, "magnetic_order": "none"}, "notes_on_the_results": {"notes": ["The plasma frequency is 3.03 eV along b, 3.02 along a and 1.74 normal to the ab plane, with a root mean square of 2.67. On their own k-mesh, these sums have 0.21 states per eV and atom at the Fermi level.", "The resistivity times λ is 25.8 × 10⁻¹⁶ Ω m² along a, 25.9 along b and 68.0 normal to the ab plane, with a harmonic mean of 32.6."]}, "run_times": {"this_property": ["r²SCAN single point with band energies, 8 runs (24 atoms, 144 k-points): from 13 s (bands at 69 k-points) to 56 s (bands at 320 k-points) on 16 vCPUs, summing to 5.3 min.", "BoltzTraP2, band interpolation and Boltzmann transport, 4 runs (24 atoms, 11 bands): from 4 s (69 irreducible k-points) to 7 s (1,145 irreducible k-points) on 4 vCPUs (AMD EPYC), summing to 19 s.", "Together these used 86 vCPU-minutes."]}}